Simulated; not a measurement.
{"formula": "MgIn3Ga2", "space_group": "C2/m", "property": "plasma frequency and Fermi velocity", "method": {"name": "r²SCAN", "program": "The DFT code and BoltzTraP2 26.3.1", "known_error": "In our tests on 28 metals, its plasma frequencies missed the measured ones by 13% in the median and were mostly too high, most of all in the magnets Fe and FeSn, at 1.7 and 2.6 times the measured."}, "notes": ["BoltzTraP2 interpolated the bands from 12331 irreducible k-points. The sums over the Fermi surface are at 300 K, without spin–orbit coupling. The plasma frequency is Drude's, unscreened. All electrons are taken to have one mean free path λ, which isn't calculated. Correlations that make electrons heavier are left out."], "values": {"plasma_frequency_eV": 6.03, "rms_fermi_velocity_1e5_m_per_s": 9.34, "resistivity_times_mean_free_path_1e-16_ohm_m2": 13.4, "lowest_plasma_frequency_eV": 5.45, "highest_plasma_frequency_eV": 6.41, "resistivity_times_mean_free_path_along_best_axis_1e-16_ohm_m2": 12.1, "resistivity_times_mean_free_path_along_worst_axis_1e-16_ohm_m2": 15.6}, "structure": {"cell": {"a": 14.963, "b": 4.127, "c": 10.621, "beta": 123.06}, "sites": [["Mg", "4i", 0.0771, 0, 0.4444], ["In", "4i", 0.1479, 0, 1.0058], ["In", "4i", 0.2322, 0, 0.3601], ["In", "4i", 0.4576, 0, 0.824], ["Ga", "4i", 0.2, 0, 0.7841], ["Ga", "4i", 0.4248, 0, 0.3487]], "relaxed_in": "r²SCAN", "starting_structure": "a calculated one from the Alexandria database"}, "ground_state": {"method": "r²SCAN", "program": "dft", "energy_above_hull_meV_per_atom": 78, "magnetic_order": "none"}, "notes_on_the_results": {"notes": ["The plasma frequency is 6.41 eV along b, 6.18 at 7° from a and 5.45 at 7° from the normal to the ab plane, with a root mean square of 6.03. On their own k-mesh, these sums have 0.36 states per eV and atom at the Fermi level.", "The resistivity times λ is 12.1 × 10⁻¹⁶ Ω m² along b, 13.0 at 4° from a and 15.6 at 4° from the normal to the ab plane, with a harmonic mean of 13.4."]}, "run_times": {"this_property": ["r²SCAN single point with band energies, 19 runs (12 atoms, 200 k-points): from 13 s (bands at 85 k-points) to 73 s (bands at 1,761 k-points) on 16 vCPUs, summing to 15 min.", "BoltzTraP2, band interpolation and Boltzmann transport, 4 runs (12 atoms): from 9 s (9 bands, 85 irreducible k-points) to 31 s (10 bands, 1,667 irreducible k-points) on 4 vCPUs (AMD EPYC), summing to 74 s.", "BoltzTraP2, band interpolation and Boltzmann transport, 2 runs (12 atoms, 10 bands): 58 s (4,654 irreducible k-points) and 6.5 min (12,331 irreducible k-points) on 32 vCPUs (AMD EPYC).", "Together these used 8.0 vCPU-hours."]}}